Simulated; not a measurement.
{"material": "amorphous Sb₃₃Te₃₅Se₃₂", "family": "infrared chalcogenide glasses", "design": {"base": "Se", "second": "Te", "second_percent": 35, "third": "Sb", "third_percent": 33, "fourth": null, "fourth_percent": 0}, "nominal_atomic_percent": {"Sb": 33.0, "Se": 32.0, "Te": 35.0}, "method": "One cell of this glass, which learned potentials quenched from the melt and DFT then relaxed. One cell's values scatter about the glass's. The melts were cooled under a load, which was chosen to bring six trial glasses near their measured densities. So fast a quench leaves more disorder than a real glass has, and the composition may really crystallise or unmix. The cells were relaxed in r²SCAN+rVV10 at one k-point, without spin, first by VASP and then more tightly by our DFT code, which moved this cell's atoms by up to 0.93 Å. The density, the neighbours, the spectrum and HSE06's levels are our DFT code's, of the cells as it left them. The moduli, the formation energy and any dielectric constant are VASP's, of the cells as VASP had left them. A cell counts as relaxed if no force is over 0.15 eV/Å. A learned potential proposes how the ions follow a strain or a field, and directions in which it slides are pinned. That can leave one cell's modulus a fifth too high. The moduli are Voigt's averages, an upper bound. Neighbours are counted within 0.4 Å of the sum of their covalent radii but not across four-membered rings, and their means are over the atoms. The mean bond length averages each kind of bond's median. The formation energy is from the elements' crystals and molecules, whose runs had their own cutoff and k-meshes, with no correction. The electrons' responses are plain r²SCAN's. The spectrum is our DFT code's, of independent electrons on a 2×2×2 mesh, with the empty bands raised by HSE06's shift. Tauc's line is fitted where α is 100,000 to 400,000 per cm. The index is at 1550 nm, from that spectrum alone. The index leaves out the defects' absorption, below the Tauc gap or under 0.25 eV in r²SCAN. From that cut up to the foot of the range of Tauc's fit, or to 0.2 eV above the cut if that is higher, ε₂ is capped by a curve of Tauc's form, (1 − cut/E)², which is scaled to meet the spectrum there, so that ε₂ falls to zero with no step. That shape is a choice. The cut, and the share of ε₂ that the cap keeps, are the whole glass's. A nearly gapless cell's index can be a fifth from the others'. In plain r²SCAN this cell's gap is 0.34 eV at Γ, but 0.04 eV on the spectrum's mesh, so a gap at Γ overstates its band gap.", "check_against_measurements": {"summary": "Against measurements on chalcogenide films and glasses, this method's mean error, and its root-mean-square error in a change, were: density 3% low and 4% (32 cases, and 1 with no value); Young's modulus 14% low and 20% (32 cases); index 7% high and 11% (18 cases); dielectric constant κ 4% high and 24% (8 cases, and 2 with no value); Tauc gap 22% low and 29% (27 cases). Over amorphous materials of all sorts, they were 1% high and 2% for 50 bond lengths, and 1% high and 13% for 53 coordination numbers. Between like materials the Tauc gap did no better than predicting no change. There were too few cases to judge dielectric constant κ. No formation energy or thermal conductivity was compared. The check didn't have the cap on the spectrum, or our DFT code's relaxation, spectra and levels, so the errors with those are untested.", "properties": {"density": {"bar": "met", "least_change_taken_as_resolved": "10%"}, "Young's modulus": {"bar": "missed, with an error in a change of 20%, against a bar of 13% and 44% for predicting no change", "least_change_taken_as_resolved": "22%"}, "refractive index": {"bar": "missed, with an error in a change of 11%, against a bar of 3.5% and 22% for predicting no change", "least_change_taken_as_resolved": "13%"}, "mean bond length": {"bar": "missed, with an error in a change of 2.7% among films, against a bar of 2% and 22% for predicting no change", "least_change_taken_as_resolved": "4%"}, "mean coordination number": {"bar": "missed, with an error in a change of 13% (15% among films), against a bar of 10% and 69% for predicting no change", "least_change_taken_as_resolved": "17%"}}, "failed": {"Tauc gap, between like materials": "an error in a change of 29%, against a bar of 9% and 24% for predicting no change"}}, "atoms_in_the_cell": {"Sb": 32, "Se": 31, "Te": 34}, "density_g_per_cm3": 5.483, "youngs_modulus_gpa": null, "mean_coordination": 2.371, "mean_bond_length_angstrom": 2.736, "formation_energy_ev_per_atom": -0.074, "refractive_index": 3.873, "tauc_gap_ev": 0.858, "bulk_modulus_gpa": null, "shear_modulus_gpa": null, "hse06_gap_between_levels_at_gamma_ev": 0.5, "failures": ["It gave no response to a field. As VASP had left it, its gap in r²SCAN is under 0.25 eV, which is too narrow for a finite field."], "structure_from_the_learned_potential": {"cubic_cell_side_angstrom": 14.641, "positions_angstrom": {"Sb": [[2.743, 11.203, 12.295], [13.666, 13.946, 12.352], [1.035, 4.764, 9.433], [5.865, 3.592, 4.291], [13.019, 2.933, 12.787], [0.116, 14.05, 5.648], [1.825, 2.154, 14.059], [12.359, 6.328, 0.343], [8.473, 8.776, 8.09], [14.379, 9.352, 14.169], [8.694, 0.195, 9.308], [5.134, 0.677, 1.246], [1.487, 12.467, 2.029], [4.975, 8.227, 13.777], [5.055, 11.319, 7.518], [9.387, 3.024, 0.814], [3.816, 6.025, 6.973], [0.775, 8.746, 10.002], [8.627, 12.225, 4.893], [7.842, 13.993, 13.172], [2.126, 14.416, 8.993], [10.696, 10.689, 0.0], [8.562, 6.807, 14.385], [7.357, 6.686, 5.39], [11.918, 9.858, 6.509], [9.438, 3.826, 10.835], [2.416, 2.148, 4.977], [5.067, 4.507, 13.885], [13.906, 4.797, 5.465], [4.673, 10.392, 2.839], [12.296, 12.443, 3.37], [12.071, 7.0, 9.075]], "Se": [[11.315, 11.79, 12.371], [9.931, 10.956, 7.789], [3.823, 2.899, 1.52], [11.017, 7.385, 6.586], [6.291, 6.398, 7.75], [3.295, 6.001, 9.577], [12.888, 9.533, 9.222], [8.22, 4.26, 5.128], [3.224, 12.13, 9.784], [7.97, 1.77, 2.641], [3.755, 12.776, 3.32], [0.693, 1.267, 11.708], [14.5, 3.82, 0.078], [6.211, 6.405, 12.319], [3.338, 8.877, 11.436], [7.093, 8.54, 1.02], [0.516, 1.979, 6.748], [12.372, 0.729, 14.079], [10.825, 4.596, 13.154], [3.577, 14.066, 14.183], [0.251, 6.283, 7.424], [5.15, 6.16, 4.089], [7.529, 4.857, 1.135], [2.887, 3.79, 12.327], [12.095, 8.378, 13.233], [10.355, 7.251, 1.705], [3.716, 6.373, 0.426], [13.362, 11.531, 0.461], [0.148, 10.686, 11.705], [6.8, 1.576, 14.017], [9.787, 1.298, 11.548]], "Te": [[2.926, 13.652, 6.386], [11.712, 13.616, 5.904], [10.603, 10.193, 3.783], [14.607, 7.394, 1.937], [12.034, 1.73, 3.207], [13.115, 7.328, 4.277], [3.097, 9.044, 7.005], [14.357, 12.901, 8.665], [6.525, 14.457, 4.875], [14.397, 6.45, 11.396], [2.695, 9.862, 0.745], [7.608, 12.365, 2.24], [11.149, 4.322, 2.694], [0.088, 11.198, 4.256], [5.613, 12.206, 13.925], [6.215, 14.153, 7.552], [8.189, 2.778, 8.216], [6.654, 10.192, 5.345], [12.379, 14.434, 9.85], [4.483, 3.117, 6.844], [9.644, 0.821, 4.435], [2.705, 8.915, 4.284], [4.545, 1.501, 11.096], [9.558, 7.484, 10.395], [1.511, 4.613, 3.834], [7.953, 10.167, 13.332], [6.179, 3.534, 10.31], [10.949, 2.431, 7.187], [6.337, 13.968, 10.711], [0.549, 0.453, 2.929], [11.967, 3.788, 9.375], [9.833, 13.361, 1.005], [6.518, 10.074, 9.66], [9.072, 11.558, 11.062]]}}, "structure_relaxed_by_dft": {"cubic_cell_side_angstrom": 14.79, "positions_angstrom": {"Sb": [[2.716, 11.492, 12.396], [13.302, 13.505, 12.757], [1.224, 4.854, 9.462], [6.346, 3.134, 4.279], [13.331, 2.425, 12.802], [14.761, 14.252, 5.75], [1.934, 2.329, 14.258], [12.512, 6.486, 0.204], [8.782, 8.572, 8.01], [14.474, 9.523, 14.157], [9.238, 0.561, 9.138], [5.353, 0.504, 1.363], [1.506, 12.752, 2.074], [5.03, 8.272, 14.212], [5.533, 11.325, 7.552], [9.662, 3.306, 0.546], [3.812, 6.152, 6.873], [1.313, 8.772, 10.13], [8.897, 12.087, 5.061], [7.752, 14.112, 13.218], [2.003, 14.4, 9.317], [10.722, 10.945, 14.659], [8.655, 7.039, 14.478], [7.431, 6.493, 5.236], [12.202, 9.995, 6.85], [9.671, 4.068, 10.864], [2.256, 2.279, 5.16], [5.075, 4.6, 14.229], [13.934, 4.917, 5.486], [4.654, 10.6, 2.646], [12.472, 12.476, 3.312], [12.403, 7.096, 9.215]], "Se": [[11.144, 12.036, 12.343], [9.97, 10.939, 7.864], [4.337, 2.74, 2.139], [11.331, 7.516, 6.74], [6.277, 6.474, 7.622], [3.275, 6.45, 9.509], [13.116, 9.601, 9.328], [8.586, 4.222, 5.376], [3.164, 12.119, 9.817], [8.074, 1.935, 2.548], [3.705, 12.875, 3.478], [0.771, 1.046, 12.291], [14.525, 3.736, 14.689], [6.168, 6.401, 12.61], [3.486, 9.131, 11.665], [7.111, 8.528, 1.194], [0.16, 1.958, 6.712], [12.304, 0.536, 14.328], [10.819, 4.729, 13.136], [3.564, 14.327, 14.488], [0.237, 6.317, 7.485], [5.369, 5.594, 3.962], [7.771, 5.009, 1.048], [3.075, 3.906, 12.534], [12.256, 8.563, 13.231], [10.541, 7.431, 1.582], [3.663, 6.453, 0.627], [13.376, 11.623, 0.509], [0.205, 10.768, 11.746], [6.815, 1.518, 14.108], [9.918, 1.436, 11.451]], "Te": [[3.031, 14.054, 6.706], [11.899, 13.786, 5.866], [10.764, 10.262, 3.852], [14.686, 7.515, 1.878], [12.12, 1.938, 3.079], [13.28, 7.46, 4.251], [3.082, 10.056, 6.839], [14.368, 13.022, 8.787], [6.65, 14.675, 5.177], [0.047, 6.599, 11.471], [2.668, 10.055, 0.697], [7.676, 12.574, 2.49], [11.296, 4.546, 2.54], [0.11, 11.304, 4.161], [5.565, 12.44, 14.108], [5.509, 0.455, 7.59], [7.574, 2.809, 8.389], [6.814, 10.168, 5.313], [12.623, 14.66, 10.179], [3.707, 3.372, 7.438], [9.778, 1.043, 4.318], [3.484, 8.703, 4.488], [4.568, 1.191, 10.979], [9.781, 7.518, 10.451], [1.391, 4.676, 3.892], [7.802, 10.341, 13.464], [6.138, 3.452, 10.683], [11.264, 1.999, 7.51], [6.453, 14.02, 10.51], [0.496, 0.459, 3.053], [12.125, 3.831, 9.393], [9.779, 13.562, 1.031], [6.604, 9.631, 9.666], [8.536, 11.296, 10.922]]}}, "structure_as_vasp_had_left_it": {"cubic_cell_side_angstrom": 14.726, "positions_angstrom": {"Sb": [[2.652, 11.164, 12.578], [13.883, 14.001, 12.456], [1.098, 4.843, 9.451], [5.91, 3.65, 4.399], [13.223, 2.904, 12.792], [0.115, 14.127, 5.636], [1.897, 2.131, 14.144], [12.283, 6.24, 0.388], [8.395, 8.899, 8.129], [14.375, 9.25, 14.269], [8.988, 0.013, 9.426], [5.195, 0.727, 1.193], [1.475, 12.69, 1.939], [4.934, 8.254, 13.867], [4.984, 11.568, 7.798], [9.438, 3.046, 0.872], [3.82, 6.155, 7.024], [0.73, 8.789, 10.091], [8.614, 12.134, 4.965], [7.93, 14.056, 13.236], [2.229, 14.493, 8.902], [10.758, 10.621, 0.007], [8.538, 6.849, 14.372], [7.324, 6.845, 5.345], [11.953, 10.004, 6.695], [9.74, 3.65, 10.822], [2.437, 2.189, 5.052], [5.103, 4.522, 13.953], [13.993, 4.905, 5.578], [4.671, 10.431, 2.799], [12.306, 12.455, 3.408], [12.013, 7.032, 9.168]], "Se": [[11.392, 11.833, 12.523], [9.893, 11.064, 7.877], [3.884, 2.974, 1.443], [11.091, 7.502, 6.678], [6.284, 6.592, 7.738], [3.342, 6.116, 9.627], [12.827, 9.519, 9.438], [8.223, 4.395, 5.223], [3.432, 12.351, 9.92], [7.99, 1.879, 2.732], [3.799, 12.848, 3.169], [0.763, 1.238, 11.77], [14.66, 3.857, 0.001], [6.236, 6.517, 12.395], [3.297, 8.943, 11.512], [7.09, 8.51, 1.015], [0.509, 1.912, 6.787], [12.512, 0.724, 14.103], [10.985, 4.587, 13.141], [3.684, 14.245, 14.148], [0.277, 6.422, 7.505], [5.142, 6.192, 4.068], [7.555, 4.887, 1.08], [2.977, 3.703, 12.342], [12.12, 8.274, 13.286], [10.325, 7.283, 1.689], [3.642, 6.369, 0.348], [13.358, 11.405, 0.561], [0.103, 10.682, 11.839], [6.959, 1.583, 14.113], [10.078, 1.107, 11.568]], "Te": [[2.973, 13.74, 6.271], [11.746, 13.602, 5.965], [10.706, 10.177, 3.876], [14.63, 7.318, 1.929], [12.059, 1.787, 3.088], [13.158, 7.371, 4.282], [3.011, 9.477, 7.096], [14.592, 12.883, 8.585], [6.623, 14.463, 4.94], [14.566, 6.441, 11.464], [2.567, 9.898, 0.664], [7.621, 12.473, 2.274], [11.16, 4.419, 2.757], [0.145, 11.281, 4.143], [5.684, 12.32, 13.957], [6.154, 0.003, 7.592], [8.205, 2.592, 8.388], [6.426, 10.335, 5.349], [12.603, 14.344, 9.886], [4.407, 3.297, 7.011], [9.735, 0.842, 4.395], [2.656, 9.096, 4.367], [4.661, 1.531, 11.08], [9.46, 7.534, 10.405], [1.503, 4.672, 3.952], [7.93, 10.219, 13.472], [6.426, 3.576, 10.654], [10.918, 2.45, 7.085], [6.495, 14.07, 10.713], [0.667, 0.536, 2.915], [12.18, 3.605, 9.295], [9.933, 13.324, 1.061], [6.454, 10.121, 9.793], [9.162, 11.614, 11.222]]}}, "notes_on_the_results": {"why_null": "Values of youngs_modulus_gpa, bulk_modulus_gpa and shear_modulus_gpa that aren't known to be sound are left out."}, "run_times": ["melt and quench on a learned NEP in LAMMPS, and an anneal on PET-MAD-S 1.6, 6 runs (97 to 103 atoms): 778 to 1,033 s each on 4 vCPUs (AMD EPYC).", "r²SCAN+rVV10 relaxation in our DFT code, 6 runs (97 to 103 atoms): 106 to 757 s each on 8 vCPUs (AMD EPYC, Intel Xeon).", "r²SCAN optical spectrum and HSE06 levels in our DFT code, 6 runs (97 to 103 atoms): 128 to 286 s each on 16 vCPUs (AMD EPYC, Intel Xeon)."]}